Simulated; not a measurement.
{"formula": "Na3MnSb2Se6", "space_group": "C2/m", "property": "electric field gradients and quadrupole couplings", "method": {"name": "r²SCAN", "program": "dft", "known_error": "In our tests on 74 crystals, none a known magnet or with a U, 83 quadrupole couplings lay typically 10% from the measured ones, but small ones can be far off, and in four salts with nearly degenerate d orbitals Fe's Mössbauer splittings were mostly 1.6 to 3 times too large."}, "notes": ["The gradients are for atoms at rest. Vzz is the tensor's principal value of largest size. A coupling is the size of eQVzz/h, for the isotope's tabulated quadrupole moment Q (Stone, IAEA, INDC(NDS)-0833, 2021). A site's number counts its element's sites in the structure's order.", "Spin–orbit coupling is left out, which can move the gradients at and beside Sb. In our tests it moved some heavy elements' by next to nothing, and Bi's in Bi₂Se₃ by over half.", "The gradients are those of the magnetic state, whose order, uneven filling of the orbitals or slight distortion can give a site a gradient or an asymmetry that the structure's symmetry forbids. Where it makes a site's atoms differ, the largest is given. An NQR line leaves out the hyperfine field of that order, which would split it.", "The remaining notes are on the crystal's structure and ground state.", "Without a U, r²SCAN can turn an insulating sulfide or selenide with moments into a metal, as r²SCAN did GaV₄S₈ in our tests, though most such metals had no gap in HSE06 either.", "r²SCAN can give a metal moments that are too large, or that the real one lacks, and can choose the wrong order."], "caution": "The crystal's structure or ground state is in some doubt; see the notes after the results.", "values": {"sites": {"Na1": {"Vzz_1e21_V_per_m2": -0.27, "asymmetry": 0.25, "isotope": "23Na", "quadrupole_coupling_size_MHz": 0.676, "highest_NQR_line_MHz": 0.341}, "Na2": {"Vzz_1e21_V_per_m2": -0.28, "asymmetry": 0.04, "isotope": "23Na", "quadrupole_coupling_size_MHz": 0.694, "highest_NQR_line_MHz": 0.347}, "Mn": {"Vzz_1e21_V_per_m2": 0.3, "asymmetry": 0.77, "isotope": "55Mn", "quadrupole_coupling_size_MHz": 2.39, "highest_NQR_line_MHz": 0.657}, "Sb": {"Vzz_1e21_V_per_m2": 0.63, "asymmetry": 0.25, "Vzz_axis": "at 50° to its shortest bond (to Se)", "isotope": "121Sb", "quadrupole_coupling_size_MHz": 8.26, "highest_NQR_line_MHz": 2.45}, "Se1": {"Vzz_1e21_V_per_m2": -14.6, "asymmetry": 0.34}, "Se2": {"Vzz_1e21_V_per_m2": -14.3, "asymmetry": 0.23}}}, "structure": {"cell": {"a": 6.95, "b": 12.036, "c": 7.361, "beta": 108.39}, "sites": [["Na", "2a", 0, 0, 0], ["Na", "4g", 0, 0.3255, 0], ["Mn", "2d", 0, 0.5, 0.5], ["Sb", "4h", 0, 0.1658, 0.5], ["Se", "4i", 0.254, 0, 0.7272], ["Se", "8j", 0.2349, 0.3394, 0.7235]], "relaxed_in": "r²SCAN", "starting_structure": "a calculated one from the Alexandria database"}, "ground_state": {"method": "r²SCAN", "program": "dft", "energy_above_hull_meV_per_atom": 35, "magnetic_order": "ferromagnetic", "kind_of_order_is_decided_in_this_method": false}, "notes_on_the_results": {"notes": ["By Löwdin's projections, Sb's p orbital along the axis of Vzz holds 0.81 electrons, and the two across it 0.80 each on average. These counts move charge from anions to cations, so they compare only between sites with like neighbours, and to about 0.03 electron. In our tests an imbalance of under 0.2 electron followed the gradient poorly.", "At Na1, Na2, Mn, Se1 and Se2, a coarser mesh of k-points may change the gradient by up to a quarter, or by 0.04 × 10²¹ V/m² where it is small.", "The remaining notes are on the crystal's structure and ground state.", "The magnetic order is undecided, since the lowest states are too close to rank with confidence.", "The ground state's Fermi level lies about 0.3 eV below a gap of about 1.4 eV, with 1 hole between them for every 12 atoms."]}, "run_times": {"this_property": ["r²SCAN single point with electric field gradients, 2 runs (12 atoms, spin-polarised): 74 s (288 k-points) and 5.0 min (9×9×9 k-mesh) on 16 vCPUs (Intel Xeon).", "r²SCAN single point (12 atoms, 288 k-points, spin-polarised): 2.1 min on 16 vCPUs (Intel Xeon).", "Together these used 2.2 vCPU-hours."]}}